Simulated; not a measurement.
{"formula": "WSe2", "space_group": "P6_3/mmc", "property": "the gap and the moments in a hybrid functional", "method": {"name": "a hybrid functional, starting from the crystal as relaxed in r²SCAN+rVV10", "program": "dft", "settings": {"hybrid": "r2SCANh"}, "run_in": "r²SCANh", "as_run": ["The DFT code calculated the crystal as relaxed in r²SCAN+rVV10, with no atom moved, in r²SCANh, which has 10% exact exchange at every range, with the rest of exchange and correlation from r²SCAN."], "in_general": "Bands and any moments are made self-consistent in the hybrid from the ground state's magnetic order, with atoms held and without spin–orbit coupling. The less a crystal screens, the more exact exchange it needs. In our tests against 125 nonmagnetic solids' measured gaps, HSE06 was mostly nearer where PBE0 gave under 5 eV, which averaged 0.5 too wide. PBE0 was nearer above. Beyond 6.5 eV both fell short. The DFT code gives the levels and the moments, and our own scripts find the band edges among them."}, "notes": ["The DFT code calculated the crystal as relaxed in r²SCAN+rVV10, with no atom moved, in r²SCANh, which has 10% exact exchange at every range, with the rest of exchange and correlation from r²SCAN."], "values": {"band_gap_by_r²SCANh_in_eV": 1.58}, "structure": {"cell": {"a": 3.3, "c": 13.149}, "sites": [["W", "2c", "1/3", "2/3", 0.25], ["Se", "4f", "1/3", "2/3", 0.6233]], "relaxed_in": "r²SCAN+rVV10", "starting_structure": "a measured one from the Crystallography Open Database"}, "notes_on_the_results": {"notes": ["Band gap (r²SCANh): 1.58 eV, indirect, from Γ to a point near k = (0.18, 0.18, 0). The least direct gap is 2.01 eV, at K. r²SCAN+rVV10's own gap is 1.12 eV, and its least direct gap is 1.61 eV. Here k is in the reciprocal axes of the conventional cell."]}, "run_times": {"this_calculation": ["r²SCANh single point with band energies (6 atoms, 128 k-points, bands at 3 k-points): 17 s on 16 vCPUs (Intel Xeon)."]}}